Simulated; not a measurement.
{"formula": "Al2SiO5", "space_group": "Pnma", "property": "point defect", "of": {"defect": "Si vacancy"}, "method": {"name": "r²SCAN supercell at one k-point, searched from several starting structures in PBEsol, corrected for its size, and set against HSE06's band edges", "program": "VASP 6.6.1, with our DFT code for the band edges and the permittivity, and pydefect 0.10.1 for the correction"}, "notes": ["Charges from +2 to −4 were calculated, in a supercell of 64 atoms whose images lie 9.5 Å apart. There, at one mean-value k-point, away from Γ, VASP relaxed 49 defect structures with PBEsol, and then, with r²SCAN, the best at each charge that the defect held. A relaxation stops, often at its first step in the second functional, once it is predicted to gain under 4 meV more in the first or 8 meV in the second, and that gain is counted. One that runs out of steps may have up to 50 meV left. The size correction (after Kumagai and Oba) uses a static permittivity of 6.5 to 7.5 by axis.", "Only the nearest neighbours are listed, so longer bonds may be left out.", "The remaining notes are on the crystal's structure and ground state.", "The gap in r²SCAN is typically 20 to 30% too narrow, by our tests."], "caution": "Some of these results are doubtful; see the notes after them.", "values": {"stable_charges": null, "transition_levels": null, "formation_energy_with_fermi_level_at_valence_band_top_eV": null, "formation_energy_with_fermi_level_in_mid_gap_eV": null}, "structure": {"cell": {"a": 7.68, "b": 5.767, "c": 7.499}, "sites": [["Al", "4a", 0, 0, 0], ["Al", "4c", 0.1549, 0.25, 0.3575], ["Si", "4c", 0.3403, 0.25, 0.8464], ["O", "4c", 0.0017, 0.25, 0.5231], ["O", "4c", 0.0665, 0.25, 0.1431], ["O", "4c", 0.4091, 0.25, 0.6399], ["O", "8d", 0.2227, 0.0143, 0.8742]], "relaxed_in": "r²SCAN", "starting_structure": "a measured one from the Crystallography Open Database"}, "ground_state": {"method": "r²SCAN", "program": "our DFT code", "energy_above_hull_meV_per_atom": 0, "magnetic_order": "none"}, "notes_on_the_results": {"notes": ["The band edges are HSE06's, by our DFT code, 7.1 eV apart. Aligned by the mean electrostatic potential, HSE06's valence-band top lies 0.90 eV below r²SCAN's, and its conduction-band bottom 0.20 eV above r²SCAN's, whose gap is 5.97 eV with the supercell's settings. Unless it is said below, a deep level stays put while those edges move, so its depth changes by that edge's shift.", "The defect's levels aren't settled, since at a charge of +2 and 0 the whole cell rearranged. Started from the same rearrangement, the perfect supercell gains nothing that matters in PBEsol, so the rearrangement is the defect's own, and reaches too far for this cell.", "The study goes on without counting those runs of the defect, so none of the numbers below is settled. As the Fermi level rises through the gap, the defect's charge goes from 0 to −2, then −3, then −4. (0/−2) isn't settled: at a charge of −1, its hole might trap itself in so polar a crystal, and no distortion that would trap it was calculated. Whatever that state's energy, the charges 0 and −2 cross 2.53 eV above the valence-band top and 4.54 eV below the conduction-band bottom. The charge of 0 may not be stable at all, since the state at a charge of −1 may lie lower. (−2/−3) isn't settled: it comes out 3.93 eV above the valence-band top and 3.14 eV below the conduction-band bottom, but would move towards the trapped hole's level by as much as that one is too deep. The crossing (−2/−4) doesn't depend on that, and lies 4.61 eV above the valence-band top. (−3/−4) lies 5.30 eV above the valence-band top and 1.77 eV below the conduction-band bottom: its hole traps itself on a single O (one with 1 Al and 1 Si neighbours). That comes from the closed shell's own orbital, counted from the band edge, which avoids the self-interaction that spreads such a carrier. This level moves with that edge, so HSE06's shift is no part of its depth.", "At a charge of −4, one O atom nearby moves 1.2 Å, and then has 1 Al at 1.73 Å and 1 Si at 1.75 Å. At a charge of −2, one Al atom nearby moves 1.6 Å towards the site, and then has 5 O at 1.80 to 2.05 Å, while one other Al atom moves 1.6 Å towards the site, and two O have formed a bond of 1.51 Å. At a charge of 0, one O atom nearby moves 2.0 Å, into the empty site, and then has 1 O at 1.39 Å. At a charge of −3 the defect has the trapped hole. 90% of its orbital is on one O. The O's bond to Al, of 1.73 Å, shortens by 0.01 Å, and its bond to Si, of 1.75 Å, lengthens by 1.50 Å. The angle between those two bonds closes from 128° to 98°. A bond breaks between one O and one Si, which part from 1.75 to 3.25 Å.", "Formation energy, not settled: 5.96 eV with the Fermi level in mid-gap (7.98 eV at the valence-band top and −6.02 eV at the conduction-band bottom), under the conditions of growth that favour the defect most, with a chemical potential, counted from the element at 0 K, of −6.87 eV for Si, in equilibrium with O₂ gas at 1000 K and 1 bar and solid Al₂O₃ from the Materials Project. Under the conditions that favour it least, it costs 6.87 eV more. Where the energy is below zero, the defect would form until it had moved the Fermi level.", "At a charge of −3 the defect can capture an electron from the conduction-band bottom, which frees 1.77 eV. Its luminescence isn't settled, since its levels aren't, so these numbers are only for information. The atoms then move, by 6.1 amu^½ Å in mass-weighted distance, and give 2.30 eV to phonons, which is more than that, so it gives off no light. Of that relaxation, 0.95 eV is the correction for the cell's size, mostly for the ions' polarisation beyond it. The motion and its forces are only those within the cell. By the forces that set off that motion, the phonons' mean energy is 56 meV, and so the Huang–Rhys factor is 41. The two states' parabolas cross 0.03 eV up, which is the classical barrier to capture without light. Any error in HSE06's gap passes into these energies.", "At a charge of +2 and 0 at least one starting structure didn't settle, or rearranged the whole cell, and is left out. At a charge of −2 or above, the vacancy's holes can bond the anions around it in many ways. So further starting structures brought those anions together, or moved one towards the empty site. The most promising new structures, if any, were also relaxed in r²SCAN, and count where it finds them clearly lower. A still lower one isn't ruled out. At a charge of +1, r²SCAN's own state would be stable. It is left out, since this method can't put a further hole's energy on the same footing as the trapped first one's, so the defect may well turn positive.", "These further numbers aren't settled. States at a charge of +2 and 0 aren't counted, since the whole cell rearranged. A state at a charge of −1 isn't counted, since this method can't put a further, loosely held hole on the same footing as the trapped first one. If they are counted, then by r²SCAN's own states, at +2, +1, 0, −1, −2, −3 and −4, without the trapped one, (+2/0) lies 1.31 eV above the valence-band top, the metastable (−1/−2) lies 2.27 eV above the valence-band top and (0/−2) lies 3.34 eV above the valence-band top.", "Another form of this crystal is 5 meV per atom lower, so this one may be unstable to a distortion that this supercell can't hold."], "on_the_method": {"known_error": "This sort of defect wasn't checked systematically, but donors' levels deeper than 0.1 eV were 0.4 eV from measured ones on average, and anion vacancies' 0.6 eV; formation energies were 0.5 eV off for Schottky and Frenkel pairs, nearly all in halides, and a like calculation of neutral oxygen vacancies was 0.8 eV off."}}, "run_times": {"this_property": ["Our DFT code, r²SCAN single point (32 atoms, 36 k-points): 11 s on 4 vCPUs (AMD EPYC).", "Our DFT code, HSE06 single point with band energies (32 atoms, 16 k-points, bands at 2 k-points): 62 s on 16 vCPUs (AMD EPYC).", "Our DFT code, r²SCAN single point with band energies (32 atoms, 54 k-points, bands at 4 k-points): 15 s on 4 vCPUs (AMD EPYC).", "Our DFT code, r²SCAN DFPT Γ-point phonons, permittivity and Born charges with their ground state (32 atoms, 36 k-points, further k-points of its own for the field's response): 47 s on 16 vCPUs (AMD EPYC).", "pydefect, finite-size charge corrections, 53 runs: 1 to 3 s each on 4 vCPUs, summing to 1.7 min.", "Its runs, timed or not, include those on the perfect crystal, and any on an element, but not those behind its hull of competing phases."]}}